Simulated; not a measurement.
{"formula": "Cu2HgGeSe2S2", "space_group": "Fmm2", "property": "second-order optical susceptibility", "method": {"name": "r²SCAN perturbation theory to third order, for the electrons at low frequency with the ions held", "program": "The DFT code, with our own scripts for the figures over directions", "known_error": "The error of these figures isn't known, since our tests against measurement counted no such run."}, "notes": ["The response has local fields but no excitons, and keeps r²SCAN's own gap, which is about 0.2 eV on its k-mesh, though a mesh can miss the band edges.", "Copper's filled 3d levels lie too high in r²SCAN, which often makes the gap far too narrow, so the electrons' response may be several times too large.", "A direction in square brackets is a lattice vector's.", "The values leave out spin–orbit coupling.", "The remaining notes are on the crystal's structure and ground state.", "r²SCAN puts Cu's and Ag's filled d levels too high, so such a compound's gap is typically 0.6 to 1.1 eV too narrow, and can close."], "caution": "Some of these results are doubtful; see the notes after them.", "values": {"powder_d_pm_per_V": null, "largest_d_with_pump_and_harmonic_polarised_alike_pm_per_V": null}, "structure": {"cell": {"a": 7.966, "b": 8.006, "c": 10.794}, "sites": [["Cu", "8b", 0.25, 0.25, 0], ["Hg", "4a", 0, 0, 0.2334], ["Ge", "4a", 0, 0, 0.7306], ["Se", "8c", 0, 0.2288, 0.8725], ["S", "8d", 0.2246, 0, 0.6008]], "relaxed_in": "r²SCAN", "starting_structure": "a calculated one from the Open Quantum Materials Database"}, "ground_state": {"method": "r²SCAN", "program": "dft", "energy_above_hull_meV_per_atom": 23, "magnetic_order": "none"}, "notes_on_the_results": {"notes": ["This run failed a check, so its figures are only in these notes, as calculated, and aren't given as values. In r²SCAN the gap is only 0.22 eV, under our limit of 0.3 eV, below which a response of third order may be far off. In r²SCAN the least direct gap is only 0.22 eV, under our limit of 0.7 eV, below which a response of third order depends strongly on the gap, and may not be converged.", "d = χ⁽²⁾/2 in pm/V, with x, y and z along a, b and c: d₃₃ = −1151, d₃₁ = −636, d₃₂ = +293, and symmetry gives the rest.", "Kurtz and Perry's root mean square over orientations, as for a powder, is 686 pm/V. With the pump and its harmonic polarised alike, d reaches 1166 pm/V, along [102].", "The electrons' refractive index at low frequency is 3.500 for light polarised along a, 3.655 along b and 3.565 along c. Miller's ratio, the powder's d over the cube of the mean susceptibility of 11.8, is 0.421 pm/V. The run bounds its own numerical error at 8.39 pm/V in an entry of d."]}, "run_times": {"this_property": ["r²SCAN DFPT Raman tensors and χ⁽²⁾ with their ground state (8 atoms, 4×4×4 k-mesh, 8×8×8 k-mesh for the density and further k-points of its own for the field's response): 9.7 min on 16 vCPUs (AMD EPYC)."]}}